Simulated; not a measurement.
{"formula": "SrCu2GaAl", "space_group": "Imm2", "property": "electric field gradients and quadrupole couplings", "method": {"name": "r²SCAN", "program": "dft", "known_error": "In our tests on 74 crystals, 83 quadrupole couplings of various elements lay typically 10% from the measured ones, and within 25% four times in five, though small ones can be far off."}, "notes": ["The gradients are for atoms at rest. Vzz is the tensor's principal value of largest size. A coupling is the size of eQVzz/h, for the isotope's tabulated quadrupole moment Q (Stone, IAEA, INDC(NDS)-0833, 2021). A site's number counts its element's sites in the structure's order."], "caution": "Some of these results are doubtful; see the notes after them.", "structure": {"cell": {"a": 4.284, "b": 4.322, "c": 10.309}, "sites": [["Sr", "2a", 0, 0, 0], ["Cu", "2a", 0, 0, 0.3751], ["Cu", "2b", 0, 0.5, 0.2465], ["Ga", "2a", 0, 0, 0.6201], ["Al", "2b", 0, 0.5, 0.7554]], "relaxed_in": "r²SCAN", "starting_structure": "a calculated one from the Alexandria database"}, "values": {"sites": {"Sr": {"Vzz_1e21_V_per_m2": -1.91, "asymmetry": 0.25, "isotope": "87Sr", "quadrupole_coupling_size_MHz": 14.1, "highest_NQR_line_MHz": 2.34}, "Cu1": {"Vzz_1e21_V_per_m2": 2.06, "asymmetry": 0.09, "Vzz_axis": "along b", "isotope": "63Cu", "quadrupole_coupling_size_MHz": 11.0, "highest_NQR_line_MHz": 5.49}, "Cu2": {"Vzz_1e21_V_per_m2": 3.77, "asymmetry": 0.06, "Vzz_axis": "along c", "isotope": "63Cu", "quadrupole_coupling_size_MHz": 20.1, "highest_NQR_line_MHz": 10.0}, "Ga": {"Vzz_1e21_V_per_m2": -3.67, "asymmetry": 0.13, "isotope": "69Ga", "quadrupole_coupling_size_MHz": 15.2, "highest_NQR_line_MHz": 7.6}, "Al": {"Vzz_1e21_V_per_m2": -0.58, "asymmetry": 0.31, "isotope": "27Al", "quadrupole_coupling_size_MHz": 2.06, "highest_NQR_line_MHz": 0.606}}}, "ground_state": {"method": "r²SCAN", "program": "dft", "energy_above_hull_meV_per_atom": 123, "magnetic_order": "none"}, "notes_on_the_results": {"notes": ["By Löwdin's projections, Cu1's d orbitals hold 9.75 electrons, and dxy + dx²−y² − (dxz + dyz)/2 − dz² is −0.04, with z along the axis of Vzz; Cu2's d orbitals hold 9.74 electrons, and dxy + dx²−y² − (dxz + dyz)/2 − dz² is −0.01, with z along the axis of Vzz. These counts move charge from anions to cations, so they compare only between sites with like neighbours, and to about 0.03 electron. A positive imbalance makes Vzz more positive, but uneven p orbitals, which aren't counted, often outweigh it.", "At Sr, Ga and Al, a coarser mesh of k-points may change the gradient by up to a quarter, or by 0.04 × 10²¹ V/m² where it is small."]}, "run_times": {"this_property": ["r²SCAN single point with electric field gradients (5 atoms, 4,320 k-points): 24 s on 16 vCPUs (Intel Xeon).", "r²SCAN single point with electric field gradients (5 atoms, 2,025 k-points): 67 s on 4 vCPUs (Intel Xeon).", "r²SCAN single point (5 atoms, 960 k-points): 43 s on 4 vCPUs (Intel Xeon).", "Together these used 14 vCPU-minutes."]}}